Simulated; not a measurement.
{"formula": "Ca3Au4Sn", "space_group": "R-3m", "property": "electric field gradients and quadrupole couplings", "method": {"name": "r²SCAN", "program": "dft", "known_error": "These runs use's own PAW data, which differ from the ground state's."}, "notes": ["The gradients are for atoms at rest. Vzz is the tensor's principal value of largest size. A coupling is the size of eQVzz/h, for the isotope's tabulated quadrupole moment Q (Stone, IAEA, INDC(NDS)-0833, 2021). A site's number counts its element's sites in the structure's order.", "Spin–orbit coupling is left out, which can move the gradients at and beside Au and Sn. In our tests it moved some heavy elements' by next to nothing, and Bi's in Bi₂Se₃ by over half."], "caution": "Some of these results are doubtful; see the notes after them.", "values": {"sites": {"Ca1": {"Vzz_1e21_V_per_m2": -0.37, "asymmetry": 0.0, "isotope": "43Ca", "quadrupole_coupling_size_MHz": 0.363, "highest_NQR_line_MHz": 0.078}, "Ca2": {"Vzz_1e21_V_per_m2": 0.68, "asymmetry": 0.0, "isotope": "43Ca", "quadrupole_coupling_size_MHz": 0.672, "highest_NQR_line_MHz": 0.144}, "Au1": {"Vzz_1e21_V_per_m2": 13.2, "asymmetry": 0.0, "Vzz_axis": "along c (towards a neighbouring Ca)", "isotope": "197Au", "quadrupole_coupling_size_MHz": 174, "highest_NQR_line_MHz": 87.0}, "Au2": {"Vzz_1e21_V_per_m2": -12.8, "asymmetry": 0.0, "Vzz_axis": "along c (along its bonds to Ca and Sn)", "isotope": "197Au", "quadrupole_coupling_size_MHz": 169, "highest_NQR_line_MHz": 84.3}, "Sn": {"Vzz_1e21_V_per_m2": 3.3, "asymmetry": 0.0}}}, "structure": {"cell": {"a": 5.027, "c": 24.759}, "sites": [["Ca", "3a", 0, 0, 0], ["Ca", "6c", 0, 0, 0.2446], ["Au", "6c", 0, 0, 0.1214], ["Au", "6c", 0, 0, 0.3736], ["Sn", "3b", 0, 0, 0.5]], "relaxed_in": "r²SCAN", "starting_structure": "a calculated one from the Alexandria database"}, "ground_state": {"method": "r²SCAN", "program": "dft", "energy_above_hull_meV_per_atom": 85, "magnetic_order": "none"}, "notes_on_the_results": {"notes": ["By Löwdin's projections in the DFT code, Au1's d orbitals hold 9.69 electrons, and dxy + dx²−y² − (dxz + dyz)/2 − dz² is 0.00, with z along the axis of Vzz; Au2's d orbitals hold 9.72 electrons, and dxy + dx²−y² − (dxz + dyz)/2 − dz² is +0.01, with z along the axis of Vzz. These counts move charge from anions to cations, so they compare only between sites with like neighbours, and to about 0.03 electron. A positive imbalance makes Vzz more positive, but uneven p orbitals, which aren't counted, often outweigh it.", "The gradient at Au1 and Au2 is less sure than the known error says. Those of linear gold(I) were 11 to 38% too small, and those of square-planar gold(III) up to 1.9 mm/s off, most of all where the measured one is near zero.", "At Ca1, Ca2 and Sn, a coarser mesh of k-points may change the gradient by up to a quarter, or by 0.04 × 10²¹ V/m² where it is small."]}, "run_times": {"this_property": ["r²SCAN single point with electric field gradients (8 atoms, 2,048 k-points): 68 s on 4 vCPUs (Intel Xeon).", "r²SCAN single point with electric field gradients on a coarser k-mesh as a check (8 atoms, 1,323 k-points): 43 s on 4 vCPUs (Intel Xeon).", "r²SCAN single point (8 atoms, 500 k-points): 18 s on 4 vCPUs (AMD EPYC).", "Together these used 8.6 vCPU-minutes."]}}